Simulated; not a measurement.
{"reaction": "Cd(OH)2 → Cd(OH) + OH", "what": "Loss of OH from dihydroxocadmium as a radical, in the gas", "ligands": {"OH": "hydroxo"}, "about": "Each species is calculated as one uncharged molecule in vacuum, in its lowest form found, whatever its form in a real solid, liquid or vapour. Molecules are chosen to fill series, and some have never been made.", "series": ["Loss of OH from M(OH)2 as a radical, in the gas", "Loss of X from CdX2 as a radical, in the gas"], "method": {"program": "The DFT code, in Gaussian basis sets, with all electrons and scalar relativity (X2C).", "structures": "Shapes, conformers and spins were searched with the learned potential OrbMol-v2. The lowest few of each spin were then relaxed in PBE0-D3(BJ), which also gave the harmonic vibrations. That used x2c-TZVPPall on C and H, and the energies' basis on other atoms.", "energies": "Single points on those structures, each with a search for lower electronic states, in x2c-TZVPPall (quadruple zeta from K on) with added diffuse functions, and with no counterpoise correction. Open shells are unrestricted, and so is a singlet where that lowers it. Each species has the spin that is lowest in ωB97M-V, which is the main method. ωB97M(2) is a double hybrid.", "CCSD(T)": "On restricted Hartree–Fock orbitals, in x2c-TZVPPall, plus MP2's change on going to x2c-QZVPPall with added diffuse functions. Hf to Hg instead have cc-pwCVTZ-PP and cc-pwCVQZ-PP, with core potentials. The valence is correlated, with any shells just under it, and the rest is frozen. It isn't extrapolated to a complete basis.", "thermal_terms": "An ideal gas at 1 bar, of rigid rotors with PBE0-D3(BJ)'s unscaled harmonic vibrations. The entropy of modes under about 100 cm⁻¹ is damped by Grimme's formula. Only one conformer counts, so entropies and free energies of floppy molecules are rough. All the methods share these terms, and the spin–orbit shift.", "charges_and_bond_orders": "Intrinsic charges and spin populations come from the DFT code's own form of intrinsic atomic orbitals, and bond orders are Wiberg–Mayer indices in similar orbitals.", "spin_orbit_coupling": "Its shift is that of self-consistent two-component PBE0, in a triple-zeta basis with spin–orbit core potentials on heavy atoms. A light degenerate radical has its first-order lowering instead, and a free F, Cl or Br atom has its hydride's shift plus that lowering (an atom's from the DFT code's built-in PBE atom)."}, "check_against_measurements": "This reaction counts as unchecked, as the check had too few cases like it. On 36 measured main-group bond enthalpies (nearly all to H, halogens or alkyls, and none of them to Ga or In), ωB97M-V is off by a mean of 10 kJ/mol (3.1%), and passes the marks that were set beforehand.", "check_of_the_search": "Of 139 random reactions that were searched again, with 2.5 times the effort and other random starts, 0 of 263 species and 2 of 32 saddles came out over 4 kJ/mol lower. The largest fall in a barrier was 41 kJ/mol (13%). The reaction enthalpies moved by a mean of 0.1 kJ/mol (0.04%). That leaves out 1 whose repeat hadn't ended.", "products_less_reactants": {"enthalpy_at_298_K_kJ_per_mol": {"ωB97M-V": 344.8, "PBE0-D3(BJ)": 327.2, "r²SCAN-D4": 329.2, "ωB97M(2)": 344.0, "CCSD(T)": 342.6}, "agreement": "The 5 values agree on its sign. They span 18 kJ/mol, or 5% of ωB97M-V's.", "its_parts_kJ_per_mol": {"ωB97M-V electronic energy": 355.1, "spin–orbit shift": -0.7, "PBE0-D3(BJ) zero-point energy": -13.2, "heating to 298 K": 3.7}, "PBE0-D3(BJ)_entropy_at_298_K_J_per_mol_K": 143, "ωB97M-V_Gibbs_energy_at_1_bar_kJ_per_mol": {"298 K": 302, "500 K": 273, "700 K": 244}, "D3(BJ)_dispersion's_part_of_PBE0's_value_kJ_per_mol": 2.2}, "the_broken_bond_in_PBE0-D3(BJ)": {"ligand": "OH", "distances_Å": {"Cd–O": 1.958}, "bond_order": 0.52, "relaxed_force_constant_N_per_m": 301, "ligand's_intrinsic_charge_e": -0.69, "ligand's_Bader_charge_e": -0.58, "electronic_energy_to_part_the_unrelaxed_fragments_kJ_per_mol": 342, "their_relaxation_afterwards_kJ_per_mol": {"the rest": -5, "the ligand": 0}}, "ceilings_on_the_rate": {"method": "A rough ceiling, as no path was searched: the equilibrium constant, times the rate at which the two products would rejoin if every collision of hard spheres 5 Å across did so, and at most kT/h. A barrier to rejoining, a change of spin or the need to line up makes the real rate lower, perhaps by powers of ten. It's the forward rate alone, in the high-pressure limit, so a small molecule at a reactor's pressure can be far slower, and a surface far faster. The rates aren't checked against measurements, and an error of 10 kJ/mol changes one 8-fold at 300 °C. The methods share their entropies, whose error can be tenfold too, and isn't in the spread.", "200 °C": {"log10_of_the_rate_per_s": {"ωB97M-V": -20.6, "PBE0-D3(BJ)": -18.6, "r²SCAN-D4": -18.8, "ωB97M(2)": -20.5, "CCSD(T)": -20.3}, "spread_across_methods_in_powers_of_ten": 1.9, "in_ωB97M-V": {"set_by": "the products' parting", "ΔH_kJ_per_mol": 344, "log10_of_the_prefactor_of_exp(−ΔH/RT)_per_s": 17.4}}, "300 °C": {"log10_of_the_rate_per_s": {"ωB97M-V": -14.0, "PBE0-D3(BJ)": -12.3, "r²SCAN-D4": -12.5, "ωB97M(2)": -13.9, "CCSD(T)": -13.8}, "spread_across_methods_in_powers_of_ten": 1.6, "in_ωB97M-V": {"set_by": "the products' parting", "ΔH_kJ_per_mol": 344, "log10_of_the_prefactor_of_exp(−ΔH/RT)_per_s": 17.4}}, "400 °C": {"log10_of_the_rate_per_s": {"ωB97M-V": -9.3, "PBE0-D3(BJ)": -7.9, "r²SCAN-D4": -8.1, "ωB97M(2)": -9.3, "CCSD(T)": -9.1}, "spread_across_methods_in_powers_of_ten": 1.4, "in_ωB97M-V": {"set_by": "the products' parting", "ΔH_kJ_per_mol": 343, "log10_of_the_prefactor_of_exp(−ΔH/RT)_per_s": 17.3}}}, "species": [{"species": "Cd(OH)2", "name": "dihydroxocadmium", "formula": "H2CdO2", "spin": "singlet", "starts_relaxed": {"by the learned potential": 32, "by DFT, until clearly higher": 3}, "in_PBE0-D3(BJ)": {"bonds_to_the_centre": [{"ligand": "OH", "count": 2, "distances_Å": {"Cd–O": 1.958}, "bond_order": 0.52, "relaxed_force_constant_N_per_m": 301, "ligand's_intrinsic_charge_e": -0.69}], "angles_degrees": {"O–Cd–O": [175]}, "centre's_charge_e": {"intrinsic": 1.38, "Bader": 1.17}, "dipole_moment_D": 1.78, "highest_filled_level_eV": -8.21, "orbital_gap_eV": 6.65, "zero_point_energy_kJ_per_mol": 66.2, "entropy_at_298_K_J_per_mol_K": 302, "strongest_harmonic_infrared_bands_[cm⁻¹,km/mol]": [[118, 94], [149, 10], [649, 123], [816, 99], [3908, 100]], "atoms_Å": "Cd 0.000 0.000 0.000; O -0.130 -1.950 -0.118; H 0.616 -2.340 -0.575; O -0.041 1.956 0.067; H 0.363 2.304 0.863"}}, {"species": "Cd(OH)", "name": "hydroxocadmium", "formula": "HCdO", "spin": "doublet", "⟨S²⟩_in_ωB97M-V": 0.756, "starts_relaxed": {"by the learned potential": 8, "by DFT, until clearly higher": 3}, "in_PBE0-D3(BJ)": {"bonds_to_the_centre": [{"ligand": "OH", "count": 1, "distances_Å": {"Cd–O": 2.042}, "bond_order": 0.54, "relaxed_force_constant_N_per_m": 197, "ligand's_intrinsic_charge_e": -0.73}], "centre's_charge_e": {"intrinsic": 0.73, "Bader": 0.58}, "centre's_intrinsic_spin_population": 0.73, "dipole_moment_D": 2.41, "highest_filled_level_eV": -6.12, "orbital_gap_eV": 2.84, "zero_point_energy_kJ_per_mol": 30.5, "entropy_at_298_K_J_per_mol_K": 261, "strongest_harmonic_infrared_bands_[cm⁻¹,km/mol]": [[485, 48], [733, 35], [3873, 40]], "atoms_Å": "Cd 0.000 0.000 0.000; O -0.932 1.127 -1.425; H -0.312 1.728 -1.844"}}, {"species": "OH", "name": "hydroxyl radical", "formula": "HO", "smiles": "[OH]", "spin": "doublet", "⟨S²⟩_in_ωB97M-V": 0.753}], "run_times": ["search over shapes, conformers and spins, with the learned potential OrbMol-v2, 3 runs (2 to 5 atoms): 10 to 30 s each on 4 vCPUs (AMD EPYC, Intel Xeon).", "PBE0-D3(BJ) relaxations and vibrations, in the DFT code, 3 runs (2 to 5 atoms): 5 to 178 s each on 4 vCPUs (AMD EPYC).", "single points in four functionals, with PBE0's charges and bond orders, in the DFT code, 3 runs (2 to 5 atoms): 8 to 50 s each on 4 vCPUs (AMD EPYC).", "PBE0 single points without and with spin–orbit coupling, in the DFT code, 3 runs (2 to 5 atoms): 4 to 20 s each on 4 vCPUs (AMD EPYC).", "CCSD(T) in a triple-zeta basis, and MP2 in a quadruple-zeta one, in the DFT code (5 atoms): 14 s on 8 vCPUs (AMD EPYC).", "CCSD(T) in a triple-zeta basis, and MP2 in a quadruple-zeta one, in the DFT code, 2 runs (2 to 3 atoms): 3 to 28 s each on 4 vCPUs (AMD EPYC).", "PBE0-D3(BJ) single points of the two unrelaxed fragments, in the DFT code (3 atoms): 6 s on 4 vCPUs (AMD EPYC)."]}